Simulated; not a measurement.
{"formula": "Rb2RuBr2F4", "space_group": "P-1", "property": "electric field gradients and quadrupole couplings", "method": {"name": "r²SCAN", "program": "dft", "known_error": "In our tests on 74 crystals, none a known magnet or with a U, 83 quadrupole couplings lay typically 10% from the measured ones, but small ones can be far off, and in four salts with nearly degenerate d orbitals Fe's Mössbauer splittings were mostly 1.6 to 3 times too large."}, "notes": ["The gradients are for atoms at rest. Vzz is the tensor's principal value of largest size. A coupling is the size of eQVzz/h, for the isotope's tabulated quadrupole moment Q (Stone, IAEA, INDC(NDS)-0833, 2021). A site's number counts its element's sites in the structure's order.", "The gradients are those of the magnetic state, whose order, uneven filling of the orbitals or slight distortion can give a site a gradient or an asymmetry that the structure's symmetry forbids. Where it makes a site's atoms differ, the largest is given. An NQR line leaves out the hyperfine field of that order, which would split it.", "The remaining notes are on the crystal's structure and ground state.", "r²SCAN can choose the wrong magnetic order, or give one to a crystal that really has none."], "caution": "The crystal's structure or ground state is in some doubt; see the notes after the results.", "values": {"sites": {"Rb": {"Vzz_1e21_V_per_m2": 2.79, "asymmetry": 0.77, "isotope": "87Rb", "quadrupole_coupling_size_MHz": 9.01, "highest_NQR_line_MHz": 4.93}, "Ru": {"Vzz_1e21_V_per_m2": 18.4, "asymmetry": 0.26, "isotope": "101Ru", "quadrupole_coupling_size_MHz": 204, "highest_NQR_line_MHz": 60.5}, "Br": {"Vzz_1e21_V_per_m2": 36.0, "asymmetry": 0.2, "Vzz_axis": "towards a neighbouring Ru", "isotope": "79Br", "quadrupole_coupling_size_MHz": 269, "highest_NQR_line_MHz": 135}, "F1": {"Vzz_1e21_V_per_m2": 13.6, "asymmetry": 0.45}, "F2": {"Vzz_1e21_V_per_m2": 11.7, "asymmetry": 0.11}}}, "structure": {"cell": {"a": 6.18, "b": 6.695, "c": 6.753, "alpha": 115.5, "beta": 95.33, "gamma": 116.01}, "sites": [["Rb", "2i", 0.2644, 0.5495, 0.8103], ["Ru", "1a", 0, 0, 0], ["Br", "2i", 0.2717, 0.0512, 0.3365], ["F", "2i", 0.1979, 0.3781, 0.1328], ["F", "2i", 0.2348, 0.9765, 0.8424]], "relaxed_in": "r²SCAN", "starting_structure": "a calculated one from the Alexandria database"}, "ground_state": {"method": "r²SCAN", "program": "dft", "energy_above_hull_meV_per_atom": 29, "magnetic_order": "antiferromagnetic"}, "notes_on_the_results": {"notes": ["By Löwdin's projections, Br's p orbital along the axis of Vzz holds 1.58 electrons, and the two across it 1.93 each on average. These counts move charge from anions to cations, so they compare only between sites with like neighbours, and to about 0.03 electron. In our tests such counts followed large changes of a gradient, but not always those of about 10%.", "The remaining notes are on the crystal's structure and ground state.", "The crystal's relaxation began in space group I4/mmm with 9 atoms in the primitive cell, and didn't keep that symmetry.", "Without a U, the gap in r²SCAN of a compound with moments on an open d shell can be several times too narrow.", "The ground state leaves out spin–orbit coupling, which is strong on Ru, and can change or remove the moments, and with them the order and any gap."]}, "run_times": {"this_property": ["r²SCAN single point with electric field gradients (36 atoms, 54 k-points, spin-polarised): 96 s on 16 vCPUs (Intel Xeon).", "r²SCAN single point (36 atoms, 54 k-points, spin-polarised): 2.6 min on 16 vCPUs (Intel Xeon).", "Together these used 67 vCPU-minutes."]}}